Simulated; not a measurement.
{"material": "amorphous Hf₄₀Ta₃₅La₂₅ oxide", "nominal_atomic_percent": {"Hf": 13.11, "La": 8.2, "O": 67.21, "Ta": 11.48}, "how_its_cells_were_made": "The learned potential PET-MAD-S 1.6 cooled 6 melts of about 101 atoms (starting temperature 4400 to 4500 K) at 96 to 99 K/ps, with its pressure corrected to DFT's, to 45% of their starting temperature, and then to 300 K in a few ps. VASP, in r²SCAN+rVV10 without spin, then relaxed each glass's atoms and volume at 0 K. Springs kept the hot anions from pairing. So fast a quench leaves more disorder than a real glass has, and the composition may really crystallise or unmix.", "cell": "Number 6 of 6. One cell's values scatter about the glass's.", "atoms_in_the_cell": {"Hf": 13, "La": 8, "O": 68, "Ta": 12}, "structure": {"method": "A learned potential's quench, last relaxed in r²SCAN+rVV10 by our DFT code.", "cubic_cell_side_angstrom": 11.116, "positions_angstrom": {"Hf": [[5.4, 9.47, 3.8], [0.55, 6.61, 8.8], [7.29, 9.69, 0.54], [8.53, 1.87, 7.19], [10.96, 3.79, 6.07], [9.37, 5.54, 0.8], [1.22, 1.11, 0.2], [2.68, 4.99, 6.91], [2.72, 8.25, 5.53], [4.19, 5.69, 3.89], [5.36, 3.19, 7.57], [4.09, 10.51, 0.19], [2.14, 2.64, 3.77]], "La": [[5.84, 6.48, 11.01], [3.73, 0.06, 7.22], [5.89, 7.06, 6.75], [10.98, 10.79, 5.26], [8.06, 1.72, 10.78], [0.65, 6.15, 3.48], [0.17, 8.78, 0.81], [9.08, 8.96, 8.96]], "O": [[1.42, 1.93, 9.48], [11.11, 3.47, 3.98], [7.66, 9.74, 4.05], [6.83, 2.76, 6.13], [2.22, 3.93, 11.11], [1.81, 0.68, 4.18], [4.79, 7.55, 4.46], [3.33, 1.38, 0.12], [7.18, 0.25, 7.62], [8.97, 9.16, 1.68], [1.24, 2.21, 2.0], [4.64, 1.78, 8.81], [10.49, 7.49, 7.52], [8.59, 0.61, 5.46], [8.61, 10.59, 10.45], [7.74, 6.95, 4.71], [8.16, 6.37, 7.42], [3.53, 10.01, 4.76], [6.11, 5.05, 8.24], [3.5, 3.94, 8.39], [2.58, 4.64, 2.95], [1.47, 0.33, 7.18], [1.51, 6.77, 1.29], [9.76, 1.3, 3.24], [7.74, 6.37, 1.72], [8.8, 3.55, 1.36], [4.34, 8.54, 11.04], [11.02, 4.63, 1.62], [4.24, 10.25, 2.31], [2.45, 6.7, 7.95], [10.29, 5.65, 5.38], [8.2, 5.05, 10.23], [4.04, 2.16, 3.42], [7.43, 8.14, 10.42], [0.29, 10.79, 10.07], [6.49, 8.55, 2.23], [4.41, 6.05, 1.86], [4.4, 2.18, 6.08], [8.22, 8.8, 6.69], [1.46, 8.14, 9.78], [5.69, 9.46, 5.98], [0.99, 8.91, 5.79], [7.25, 2.86, 8.64], [10.02, 6.98, 2.19], [3.36, 6.31, 10.43], [2.04, 10.47, 1.06], [9.61, 1.78, 8.94], [5.16, 7.44, 8.86], [5.93, 11.03, 10.97], [1.88, 3.53, 5.67], [4.55, 5.12, 6.16], [10.36, 6.66, 10.4], [10.59, 1.9, 6.57], [3.38, 10.16, 9.4], [4.97, 3.88, 10.86], [9.86, 8.24, 4.41], [10.05, 10.63, 7.61], [3.6, 8.77, 7.29], [9.13, 3.9, 7.15], [7.6, 0.35, 1.69], [10.41, 1.7, 0.56], [2.47, 6.23, 5.15], [2.3, 8.29, 3.39], [6.1, 0.39, 4.51], [0.66, 4.84, 7.66], [5.54, 4.3, 3.97], [0.42, 9.99, 2.9], [7.22, 2.39, 3.43]], "Ta": [[5.57, 2.49, 4.48], [7.94, 4.75, 8.43], [9.32, 7.19, 5.87], [3.42, 8.18, 9.24], [0.14, 0.75, 8.48], [8.32, 7.84, 2.91], [10.42, 2.84, 2.13], [2.3, 10.18, 3.09], [2.8, 5.52, 0.9], [7.97, 0.7, 3.44], [7.31, 10.33, 6.08], [3.61, 2.94, 10.12]]}}, "density": {"method": "The volume that VASP's r²SCAN+rVV10 gave after the learned potential's quench.", "known_error": "It was 4% from the measured density (root mean square) in 45 oxide glasses and dense films.", "g_per_cm3": 8.09}, "thermal_conductivity": {"method": "Calculated by the harmonic theory of Allen and Feldman, in r²SCAN+rVV10 without spin, by our plane-wave PAW DFT code. That relaxed the cell's atoms again at its volume, to 0.003 eV/Å, and found its force constants by perturbation theory, at 500 eV and Γ. They were interpolated to 4×4×4 wavevectors, with the long-ranged forces of the Born charges. A mode's diffusivity sums its couplings to the others by the heat flux, and we gave that sum's delta function a Gaussian's standard deviation of 1.1 meV, which is four spacings of the lower half of the modes. The modes have Bose–Einstein statistics, and the structure is frozen at every temperature. Anharmonicity, the long free paths of sound waves, any electrons' heat and a film's interfaces are left out.", "known_error": "It usually reads low, and it failed its check on films. For about 55 bulk oxide glasses at room temperature, it gave a median 0.8 of the measured value, and 0.65 to 1.1 for eight in ten. About a quarter of those were measured as diffusivities, which we multiplied by our own heat capacities. For 19 oxide and nitride films the median was 0.8 too, but that range was 0.5 to 1.6, and it predicted the changes between one laboratory's films no better than assuming none. In–Zn and In–Ga–Zn oxides read 0.45 to 0.75, and no oxide of Hf or Zr could be checked. Other temperatures are nearly unchecked, and the cold values can be much lower still, as Si₃N₄'s was at 100 K.", "cautions": ["Some of these results are doubtful; see the notes after them."], "at_300_k_w_per_m_k": 0.724, "along_x_y_and_z_at_300_k_w_per_m_k": [0.71, 0.697, 0.766], "by_temperature_w_per_m_k": {"100 K": 0.38, "150 K": 0.507, "200 K": 0.603, "250 K": 0.673, "300 K": 0.724, "400 K": 0.788, "500 K": 0.824, "600 K": 0.846}, "notes_on_the_results": {"cautions": ["In this cell, some interpolated modes away from Γ are imaginary, and are left out."]}}, "dielectric_response": {"method": "Perturbation theory in r²SCAN+rVV10 by our DFT code, on a shifted 2×2×2 mesh, with the ions' part from the harmonic modes at Γ. One soft mode can dominate that part in a cell.", "known_error": "These weren't themselves checked against measurements. In 356 oxide cells both constants were a median 2% above those of a method in VASP, whose static constant erred by about 25% against measured oxides. That one was 1.6 to 1.8 times too high for five of nine films with much La or Zr, and only 0.4 to 0.6 of the four highest measured constants, those of Nb₂O₅, SrTa₂O₆, LaLuO₃ and a bismuth borate.", "electronic_dielectric_constant": 4.27, "static_dielectric_constant": 21.7, "mean_born_charges_e": {"Hf": 4.91, "La": 4.36, "O": -2.45, "Ta": 5.68}}, "run_times": ["r²SCAN+rVV10 relaxation, perturbation theory with a field and Allen–Feldman sums in our DFT code (101 atoms): 704 s on 16 vCPUs (AMD EPYC)."]}